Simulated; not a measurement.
{"formula": "TbAsO4", "space_group": "I4_1/amd", "property": "large polarons", "method": {"name": "r²SCAN, by Fröhlich's model and Feynman's solution of it, from the band masses, the Born charges and the vibrations at Γ", "program": "our DFT code", "known_error": "In our tests on six simple semiconductors and halides, the electrons' coupling lay within 20% of the value that follows from measurements in five (listed by Devreese, arXiv:cond-mat/0004497) and was half of it in CuCl (whose measured phonon we took from memory), and holes, edges of d or f bands and compounds of Pb, Bi or Po weren't tested; none of those tests used our PAW files with 4f in the core."}, "notes": ["Spin–orbit coupling is left out. Where an edge is made of the levels of As, other than s levels, it can change that carrier's mass severalfold, and the other values change with the mass.", "With 4f held in the core, the band edges are those of the other electrons, and the real crystal may have a 4f level between them.", "Masses are in electron masses, at the polar phonons' energy from each band edge, and α is the Fröhlich coupling. The model leaves out short-range forces, which can trap a carrier whatever its α.", "Here k is in the reciprocal vectors of the cell that is given.", "The remaining notes are on the crystal's structure and ground state.", "Tb is calculated as trivalent, with its 4f electrons held in the core, so their moment and levels are left out. Its PAW file is pslibrary's, regenerated with an added f projector that was set by agreement with VASP.", "Tb's filled 4f level can really lie above the anions' bands, and narrow the gap greatly.", "The gap in r²SCAN is usually too narrow, unless a real 4f level lies inside it."], "caution": "Some of these results are doubtful; see the notes after them.", "values": {"electron_frohlich_coupling": 1.98, "electron_polaron_binding_meV": 124, "electron_polaron_mass_m_e": 0.67, "hole_frohlich_coupling": null, "hole_polaron_binding_meV": null, "hole_polaron_mass_m_e": null, "mean_longitudinal_polar_phonon_meV": 61}, "structure": {"origin_choice": 2, "cell": {"a": 7.093, "c": 6.308}, "sites": [["Tb", "4a", 0, 0.75, 0.125], ["As", "4b", 0, 0.25, 0.375], ["O", "16h", 0, 0.069, 0.2015]], "relaxed_in": "r²SCAN", "starting_structure": "a measured one from the Crystallography Open Database"}, "ground_state": {"method": "r²SCAN", "program": "our DFT code", "energy_above_hull_meV_per_atom": 0, "magnetic_order_without_4f_moments": "none"}, "notes_on_the_results": {"notes": ["ε∞ is 3.36 and ε₀ is 9.15, and 1/ε∞ − 1/ε₀, as a mean over directions, is 0.189. The longitudinal polar modes that screen most lie between 30 and 114 meV. One mean stands for them only roughly.", "Electrons, at Γ: the conductivity mass is 0.46, and α uses ⟨√m⟩² = 0.46. Summed over the polar modes, α is 1.98, and with a mean phonon of 61 meV the length √(ħ/2mω) is 11.6 Å. The polaron is bound by 124 meV, and its mass is 0.67.", "Holes, at Γ: the conductivity mass is 3.5, and α uses ⟨√m⟩² = 4.2. Summed over the polar modes, α is 5.86, and with a mean phonon of 62 meV the length √(ħ/2mω) is 3.8 Å. The polaron is bound by 402 meV, and its mass is 110. With the band's anisotropy, the coupling is taken to add to the polaron's mass as α = 8.05 would in a round band. By direction and band, the masses run from about 2.1 to 16 or more, so one mass stands for them only roughly. The polaron's binding and mass are unsure, since so strongly coupled a carrier may well trap itself and hop, which a large polaron's model doesn't describe. None of these numbers for the holes counts as a value, since in r²SCAN another valley at the zone-boundary point k = (0.5, 0, 0.5), or a flat stretch of the band, lies within 0.05 eV of their edge, and the model leaves that out.", "The remaining notes are on the crystal's structure and ground state.", "Learned potentials relaxed some other structures of this formula and put them higher, and DFT didn't calculate them, so one may still be lower."]}, "run_times": {"this_property": ["Our DFT code, r²SCAN DFPT Γ-point phonons, permittivity and Born charges with their ground state (12 atoms, 4×4×4 k-mesh, 4×4×4 k-mesh for the field's response in a reduced basis, 8×8×8 k-mesh for the sum of the electric susceptibility): 2.4 min on 16 vCPUs (AMD EPYC).", "Our DFT code, r²SCAN single point with band energies, 4 runs (12 atoms, 4×4×4 k-mesh): from 7 s (bands at 23 k-points) to 10 s (bands at 49 k-points) on 4 vCPUs (AMD EPYC), summing to 33 s.", "Together these used 41 vCPU-minutes."]}}